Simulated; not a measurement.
{"formula": "Ba2VO3(PO4)", "space_group": "Cm", "property": "band gap", "method": {"name": "HSE06, without phonons or spin–orbit coupling, but for the values that name the coupling", "program": "dft"}, "notes": ["Coordinates of k are in the reciprocal axes of the conventional cell."], "caution": "The crystal's structure or ground state is in some doubt; see the notes after the results.", "structure": {"cell": {"a": 7.762, "b": 10.134, "c": 4.956, "beta": 99.31}, "sites": [["Ba", "4b", 0, 0.2009, 0], ["V", "2a", 0.306, 0, 0.5603], ["P", "2a", 0.7226, 0, 0.4216], ["O", "2a", 0.1748, 0, 0.257], ["O", "2a", 0.5332, 0, 0.5114], ["O", "2a", 0.8559, 0, 0.6836], ["O", "4b", 0.2658, 0.1368, 0.7326], ["O", "4b", 0.2342, 0.3746, 0.2533]], "relaxed_in": "r²SCAN", "starting_structure": "a calculated one from the Open Quantum Materials Database"}, "values": {"band_gap_eV": 4.93, "gap_type": "indirect", "valence_top_at": "zone-boundary point k = (0, 0, 0.5)", "conduction_bottom_at": "Γ", "least_direct_gap_eV": 4.97, "least_direct_gap_at": "zone-boundary point k = (0, 1, 0.5)", "band_gap_with_spin_orbit_eV": 4.93}, "ground_state": {"method": "r²SCAN", "program": "dft", "energy_above_hull_meV_per_atom": 74, "band_gap_eV": 3.66, "magnetic_order": "none"}, "notes_on_the_results": {"notes": ["Spin–orbit coupling doesn't change the gap in r²SCAN on this structure, and so is taken not to change HSE06's.", "The remaining notes are on the crystal's structure and ground state.", "The crystal's relaxation moved far from the starting structure."], "on_the_method": {"known_error": "In our tests on 35 oxides of early transition metals to which it gave over 4 eV, HSE06's gap was always wider than the measured one, mostly an edge of absorption, by 1.0 eV on average."}}, "run_times": {"this_property": ["HSE06 single point with band energies (11 atoms, 30 k-points, bands at 5 k-points): 13 s on 16 vCPUs (AMD EPYC).", "r²SCAN+SOC single point with band energies (11 atoms, 48 k-points, with a search for the band edges over many further k-points): 24 s on 16 vCPUs (AMD EPYC).", "Together these used 9.9 vCPU-minutes.", "Of these, the runs added for a study of the band edges with spin–orbit coupling (methods run: r²SCAN+SOC) used 6.4 vCPU-minutes.", "A calculation may also rest on runs that weren't added for it."]}}